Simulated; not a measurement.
{"formula": "MnFe3Pt12", "space_group": "P4/mmm", "property": "orbital make-up of the electronic states", "method": {"name": "r²SCAN, with Löwdin's projections of the states", "program": "our DFT code", "known_error": "In our tests on 61 crystals, our DFT code and VASP agreed within 0.05 eV on a centre and 1 point on a share nine times in ten, but another choice of orbitals often changes a share by 10 to 60% of itself, and typically moves a centre by 0.1 eV, or by 0.3 for an early metal's d and 0.7 for a metal's p."}, "notes": ["Our DFT code projects the states on free atoms' orbitals, made orthogonal by Löwdin's method, and our own script averages over energy, so counts and shares are approximate.", "A shell's centre is the mean energy of the middle 80% of its filled states, over all its element's atoms, and its marks are the means around their 10% and 90% points. Its count includes its share of the bonds, so a formally empty shell has one too.", "Energies are from the Fermi level, and states are counted down to −12 eV. A shell may have gaps between its marks, so its centre is a mean and needn't be a level. Weight in a distant band can pull a mark far out, and the centre too.", "Densities of states are of both spins, and are converged to about 5%, except beside narrow peaks and in dips. Those at the Fermi level are averaged over about 0.1 eV, so beside a steep edge they take in its tail.", "The rest of the states lies in shells that aren't named, such as most elements' outer s, or in no orbital, as between the atoms. Most metals' empty p shells aren't projected on, so their neighbours' counts and shares take in part of that weight.", "These states are calculated without spin–orbit coupling, which would split Pt 5d.", "The remaining notes are on the crystal's structure and ground state.", "r²SCAN puts the magnetic metals Cr, Fe and Co too low in energy beside many of their compounds, so one that has been made can seem unstable, most of all where that element is among its competing phases.", "r²SCAN can give a metal moments that are too large, or that the real one lacks, and can choose the wrong order."], "caution": "The crystal's structure or ground state is in some doubt; see the notes after the results.", "structure": {"cell": {"a": 3.907, "c": 15.44}, "sites": [["Mn", "1a", 0, 0, 0], ["Fe", "1b", 0, 0, 0.5], ["Fe", "2g", 0, 0, 0.2503], ["Pt", "1c", 0.5, 0.5, 0], ["Pt", "1d", 0.5, 0.5, 0.5], ["Pt", "2h", 0.5, 0.5, 0.2514], ["Pt", "4i", 0, 0.5, 0.1277], ["Pt", "4i", 0, 0.5, 0.3757]], "relaxed_in": "r²SCAN", "starting_structure": "a calculated one from the Alexandria database"}, "values": {"filled_shells": {"Mn 3d": {"electrons_per_atom": 5.5, "centre_eV": -2.93, "lower_mark_eV": -5.2, "upper_mark_eV": -1.0}, "Fe 3d": {"electrons_per_atom": 6.3, "centre_eV": -4.2, "lower_mark_eV": -6.2, "upper_mark_eV": -1.4}, "Pt 5d": {"electrons_per_atom": 9.0, "centre_eV": -3.61, "lower_mark_eV": -6.2, "upper_mark_eV": -1.1}}, "states_at_the_fermi_level_per_eV_per_atom": 0.78, "mean_states_per_eV_per_atom_in_ranges_from_the_fermi_level": {"−1.5 to 0 eV": 0.89, "−0.3 to 0 eV": 0.77, "0 to 0.3 eV": 0.69, "0 to 1.5 eV": 0.77}, "shares_at_the_fermi_level_percent": {"Pt 5d": 78, "Fe 3d": 10, "Mn 3d": 3, "the rest": 10}, "states_at_the_fermi_level_per_eV_per_atom_of_its_element": {"Mn 3d": 0.32, "Fe 3d": 0.4, "Pt 5d": 0.81}}, "ground_state": {"method": "r²SCAN", "program": "our DFT code", "energy_above_hull_meV_per_atom": 3, "magnetic_order": "ferrimagnetic", "kind_of_order_is_decided_in_this_method": false}, "notes_on_the_results": {"notes": ["Within 1.5 eV of the Fermi level the density of states, per eV and atom and averaged over about 0.1 eV, is highest (1.53) at +0.75 eV. It stays above half of that from +0.53 to +1.03 eV. Within 1.5 eV of the Fermi level it is lowest (0.31) at the upper end of that range.", "The remaining notes are on the crystal's structure and ground state.", "The magnetic order is undecided, since the lowest states are too close to rank with confidence."]}, "run_times": {"this_property": ["Our DFT code, r²SCAN single point with density of states (16 atoms, 243 k-points, 1,445-point k-mesh for the density of states, spin-polarised): 2.1 min on 16 vCPUs (Intel Xeon)."]}}